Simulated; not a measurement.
{"formula": "Tl2Ag3(PO4)3", "space_group": "C2/c", "property": "spin–orbit splittings at the band edges", "method": {"name": "r²SCAN with spin–orbit coupling", "program": "dft", "known_error": "In our tests on 11 semiconductors with no atom heavier than tellurium, r²SCAN's split-off energies were typically 5% under the measured ones (in Carrier and Wei, arXiv:cond-mat/0403409), while its gaps are usually too narrow, and its spin splittings have had only one test against measurement (Sakano et al., arXiv:1205.3005)."}, "notes": ["The bands, and so the gap, were made self-consistent with spin–orbit coupling, with no atom moved.", "The crystal has an inversion, which with time reversal keeps every level twofold, so no band's spins are split.", "Coordinates of k are in the reciprocal axes of the conventional cell.", "The remaining notes are on the crystal's structure and ground state.", "r²SCAN puts Cu's and Ag's filled d levels too high, so such a compound's gap is typically 0.8 to 1.5 eV too narrow, and can close."], "values": {"r²SCAN_gap_without_the_coupling_eV": 0.81, "r²SCAN_gap_with_the_coupling_eV": 0.77, "valence_top_at": "zone-boundary point k = (0.5, 0.5, 0)", "conduction_bottom_at": "Γ", "valence_spin_splitting_meV": 0, "valence_spin_splitting_coefficient_α_eV_Å": 0, "conduction_spin_splitting_meV": 0, "conduction_spin_splitting_coefficient_α_eV_Å": 0}, "structure": {"cell": {"a": 12.88, "b": 13.044, "c": 6.727, "beta": 114.53}, "sites": [["Tl", "8f", 0.2291, 0.3463, 0.1616], ["Ag", "4a", 0, 0, 0], ["Ag", "4e", 0, 0.2097, 0.25], ["Ag", "4e", 0, 0.5089, 0.25], ["P", "4e", 0, 0.7746, 0.25], ["P", "8f", 0.2327, 0.398, 0.6327], ["O", "8f", 0.0504, 0.2934, 0.9551], ["O", "8f", 0.0864, 0.1508, 0.719], ["O", "8f", 0.1492, 0.071, 0.3432], ["O", "8f", 0.1673, 0.3361, 0.4201], ["O", "8f", 0.1586, 0.4948, 0.624], ["O", "8f", 0.2637, 0.17, 0.1749]], "relaxed_in": "r²SCAN", "starting_structure": "a measured one from the Crystallography Open Database"}, "ground_state": {"method": "r²SCAN", "program": "dft", "energy_above_hull_meV_per_atom": 1, "magnetic_order": "none"}, "notes_on_the_results": {"notes": ["Without the coupling, neither edge is a threefold level that lies clear of the other bands, so no split-off energy is given."]}, "run_times": {"this_property": ["r²SCAN+SOC single point with band energies (40 atoms, 36 k-points, with a search for the band edges over many further k-points): 42 s on 16 vCPUs (AMD EPYC)."]}}